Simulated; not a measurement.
{"formula": "MgRh2Bi2", "space_group": "Pmmn", "property": "relaxed structure and formation energy", "method": {"name": "r²SCAN", "program": "dft", "known_error": "On compounds other than oxides and halides in our tests, it missed measured formation enthalpies by 0.06 eV per atom and volumes by 1.6% on average. Its competing phases and elements may have used any of our builds. Put on one zero, their energies agreed within 0.13 meV per atom in nine of ten, but about one magnetic run in fifty ended in another state."}, "notes": ["A learned potential took the relaxation's first steps, and DFT finished it. No distortion of lower symmetry was looked for, except any that an order of spins or orbitals brings, so the crystal may be unstable against one.", "The values with spin–orbit coupling rest on a further run, with no atom moved and the spins started along c. All the others leave it out. In our tests on four compounds of Pb, formation energies lay 0.12 eV per atom below measured enthalpies on average without the coupling, and 0.03 below with it.", "The hull is built from a list of measured and predicted phases of these elements, in the same method. Most of those were relaxed by a learned potential and then loosely by DFT, which in a few left the potential's cell as it was.", "In our tests the cohesive energies of 22 transition metals missed by 0.4 eV per atom on average, and a compound carries its elements' errors in proportion.", "Without spin–orbit coupling, which lowers free atoms of Tl, Pb, Bi and Po, the cohesive energy is too high.", "The states at the Fermi level are averaged over about 0.1 eV.", "A label such as Rh1 counts that element's sites, in the structure's order.", "The formation energy is relative to hcp Mg, fcc Rh and rhombohedral Bi.", "Our list of phases has no other structure of this formula, so none was compared.", "The magnetic orders were compared without spin–orbit coupling, which is strong on Rh, and can change which is lowest."], "caution": "Some of these results are doubtful; see the notes after them.", "structure": {"origin_choice": 2, "cell": {"a": 4.531, "b": 4.666, "c": 9.78}, "sites": [["Mg", "2a", 0.25, 0.25, 0.1652], ["Rh", "2b", 0.25, 0.75, 0.0037], ["Rh", "2b", 0.25, 0.75, 0.3286], ["Bi", "2a", 0.25, 0.25, 0.484], ["Bi", "2a", 0.25, 0.25, 0.8335]], "relaxed_in": "r²SCAN", "before_relaxation": {"source": "a calculated one from the Alexandria database", "space_group": "Pmmn", "origin_choice": 2, "cell": {"a": 4.618, "b": 4.665, "c": 9.86}, "sites": [["Mg", "2a", 0.25, 0.25, 0.1642], ["Rh", "2b", 0.25, 0.75, 0.004], ["Rh", "2b", 0.25, 0.75, 0.3272], ["Bi", "2a", 0.25, 0.25, 0.4862], ["Bi", "2a", 0.25, 0.25, 0.8323]]}}, "values": {"formation_energy_eV_per_atom": -0.259, "energy_above_hull_meV_per_atom": 92, "cohesive_energy_eV_per_atom": 3.69, "band_gap_eV": 0.0, "states_at_fermi_level_per_eV_per_atom": 0.45, "unenhanced_sommerfeld_coefficient_mJ_per_K2_per_mol_of_atoms": 1.07, "density_g_per_cm3": 10.41, "volume_Å3_per_atom": 20.68, "magnetic_order": "ferromagnetic", "kind_of_order_is_decided_in_this_method": false, "net_moment_μB_per_formula_unit": 0.36, "formation_energy_with_spin_orbit_eV_per_atom": -0.199, "band_gap_with_spin_orbit_eV": 0.0, "states_at_fermi_level_with_spin_orbit_per_eV_per_atom": 0.46, "dimensions_of_bonding": 3, "is_polar": false, "nearest_neighbours_Å": {"Rh–Bi": 2.76, "Mg–Rh": 2.8}, "neighbours": {"Mg": "6 Rh (2 at 2.80, 2 at 2.82 and 2 at 2.83 Å) and 6 Bi (1 at 3.12, 1 at 3.24 and 4 at 3.25 Å)", "Rh1": "4 Bi (2 at 2.77 and 2 at 2.87 Å), 4 Mg (2 at 2.80 and 2 at 2.82 Å) and 5 Rh (1 at 3.18 and 4 at 3.25 Å)", "Rh2": "6 Bi (2 at 2.76, 2 at 2.78 and 2 at 2.91 Å), 2 Mg at 2.83 Å and 1 Rh at 3.18 Å", "Bi1": "4 Rh (2 at 2.78 and 2 at 2.91 Å), 1 Mg at 3.12 Å and 4 Bi at 3.27 Å", "Bi2": "6 Rh (2 at 2.76, 2 at 2.77 and 2 at 2.87 Å) and 5 Mg (1 at 3.24 and 4 at 3.25 Å)"}, "lowest_mixture_of_other_formulas": [{"formula": "Mg3Rh4Bi", "space_group": "Im-3m", "share_of_atoms": 0.533, "formation_energy_eV_per_atom": -0.487, "structure_is_from": "our own calculations"}, {"formula": "RhBi3", "space_group": "Im-3", "share_of_atoms": 0.267, "formation_energy_eV_per_atom": -0.176, "structure_is_by_analogy": true}, {"formula": "RhBi2", "space_group": "P2_1/c", "share_of_atoms": 0.2, "formation_energy_eV_per_atom": -0.22, "structure_is_from": "the Materials Project"}], "energy_above_that_mixture_meV_per_atom": 92}, "notes_on_the_results": {"notes": ["The magnetic order is undecided, since the lowest states are too close to rank with confidence. DFT often gives a metal weak moments that the real one lacks, so this one's may not be real."]}, "run_times": {"relaxation_and_ground_state": ["The learned potential PET-MAD, first guess at the structure, which DFT may not use (10 atoms): 9 s on 4 vCPUs (AMD EPYC).", "r²SCAN single point, 9 runs (10 atoms): from 12 s (168 k-points, light settings) to 55 s (168 k-points, spin-polarised, light settings) on 4 vCPUs (Intel Xeon), summing to 4.0 min.", "r²SCAN single point, 10 runs (spin-polarised): from 14 s (20 atoms, 84 k-points, light settings) to 47 s (20 atoms, 96 k-points, light settings) on 16 vCPUs, summing to 4.0 min.", "r²SCAN relaxation, 4 runs (spin-polarised): from 19 s (10 atoms, 196 k-points, 5 steps) to 70 s (20 atoms, 216 k-points, 4 steps) on 16 vCPUs (AMD EPYC), summing to 2.3 min.", "r²SCAN single point with band energies (10 atoms, 432 k-points, bands at 210 k-points, spin-polarised): 69 s on 16 vCPUs (Intel Xeon).", "r²SCAN single point with density of states (10 atoms, 147 k-points, 1,176-point k-mesh for the density of states, spin-polarised): 17 s on 16 vCPUs (AMD EPYC).", "r²SCAN+SOC single point with density of states (10 atoms, 147 k-points, 1,176-point k-mesh for the density of states): 72 s on 16 vCPUs (AMD EPYC).", "Together these used 2.7 vCPU-hours."]}}